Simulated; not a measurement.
{"material": "Ga(010) on VC(001) (rock salt structure)", "family": "metal films on conducting carbides and nitrides", "design": {"metal": "Ga(010)", "substrate": "VC(001)"}, "interface": "Ga(010) on VC(001) (rock salt structure)", "metal_structure": "α-gallium", "model": "A clean film on a clean face, at 0 K. It is strained to a common cell with at least six of its atoms to a layer, and never to a smaller one or a multiple of that, even where the two lattices match, so it usually meets the face at many different sites. The work of adhesion is the work to part them, or twice the metal's surface energy if that is less. The contact angle follows from it by the Young–Dupré equation.", "method": "r²SCAN+rVV10 with PAW at 450 eV, in the DFT code. The learned potential PET-MAD searched for the face's reconstruction and the film's placing, and DFT relaxed the lowest that it found, with the ceramic's lower half held and the film's outer layers rigid. There is no dipole correction. Each material's crystal and surface energy, and an insulator's band edges, were calculated once beforehand, and aren't among this design's timed runs.", "check_against_measurements": {"summary": "The work of adhesion was compared with published wetting, mostly read at second hand (Samsonov 1980, Xiao 1996, Nicholas 1998, Frage 2002, and others). Nearly all is of liquid drops, whose works were divided by 0.78, the median ratio of the liquids' measured tensions to the calculated surface energies. Only six pairs on these crystals were scored, too few for a verdict. Changes between Ag, Cu, Co and Ni on TiN were 0.89 J/m² off, against 1.68 for predicting none. The one change of substrate was 2.7 J/m² off, against a single doubtful angle for Co on ZrN, so the least change is supported only for a change of metal. On TiN and TiC, Ag, Cu, Co and Sn came out 0.5 to 1.2 J/m² too high. Pairs that reacted in the laboratory or were disputed were left out, though some are allowed here, such as Co on TiC. The angle was not scored, and the height is unchecked. Those six are all on the rock salt structure. Two that were found later, Cu on Mo₂C and Ag on Ti₂SnC, were missed by 0.1 and 0.2 J/m². The second was calculated to wet fully, so its value is just twice silver's surface energy. The other structures are unchecked, as are films of Sb, Bi and compounds.", "properties": {"work of adhesion": {"bar": "missed, with an error in a change of 1.30 J/m² where at most 0.45 was allowed, on 4 independent changes where 8 were needed", "least_change_taken_as_resolved": "1.5 J/m²"}}}, "caution": "Some of these results are doubtful; see the notes after them.", "work_of_adhesion_J_per_m2": 1.46, "work_to_part_J_per_m2": 1.46, "work_to_part_before_sides_relax_J_per_m2": 1.72, "work_to_part_by_PET_MAD_J_per_m2": 1.09, "given_back_as_sides_relax_J_per_m2": {"film": 0.2, "ceramic": 0.06}, "contact_angle_degrees": 84, "metal_surface_energy_J_per_m2": 1.32, "ceramic_surface_energy_mean_of_both_faces_J_per_m2": 1.71, "first_layer_above_highest_ceramic_atom_angstrom": 2.11, "first_layer_to_nearest_ceramic_atom": {"Ga–C": {"least_angstrom": 2.13, "mean_angstrom": 2.41, "film_atoms": 8, "film_atoms_near_the_least": 5, "near_means_within_angstrom": 0.35}, "Ga–V": {"least_angstrom": 2.59, "mean_angstrom": 2.67, "film_atoms": 8, "film_atoms_near_the_least": 8, "near_means_within_angstrom": 0.35}}, "in_the_top_angstrom_of_a_cell_of_the_bare_face": "1 C and 1 V", "area_angstrom2": 77.1, "film_principal_strains": [-0.016, -0.0226], "angle_as_laid_between_film_shortest_in_plane_bond_and_face_shortest_repeat_degrees": 33.4, "k_mesh": [3, 3, 1], "crystals": ["Ga is indexed in Cmce, with a = 4.461 Å, b = 7.564 Å, c = 4.491 Å, as DFT relaxed it."], "structure_relaxed_by_PET_MAD": {"cell_angstrom": [[8.779, 0.0, 0.0], [0.0, 8.779, 0.0], [0.0, 0.0, 28.651]], "elements": ["C", "C", "C", "C", "C", "C", "C", "C", "C", "V", "V", "V", "V", "V", "V", "V", "V", "V", "C", "C", "C", "C", "C", "C", "C", "C", "C", "V", "V", "V", "V", "V", "V", "V", "V", "V", "C", "C", "C", "C", "C", "C", "C", "C", "C", "V", "V", "V", "V", "V", "V", "V", "V", "V", "C", "C", "C", "C", "C", "C", "C", "C", "C", "V", "V", "V", "V", "V", "V", "V", "V", "V", "Ga", "Ga", "Ga", "Ga", "Ga", "Ga", "Ga", "Ga", "Ga", "Ga", "Ga", "Ga", "Ga", "Ga", "Ga", "Ga", "Ga", "Ga", "Ga", "Ga", "Ga", "Ga", "Ga", "Ga", "Ga", "Ga", "Ga", "Ga", "Ga", "Ga", "Ga", "Ga", "Ga", "Ga", "Ga", "Ga", "Ga", "Ga", "Ga", "Ga", "Ga", "Ga", "Ga", "Ga", "Ga", "Ga", "Ga", "Ga"], "positions_angstrom": [[1.462, 1.463, 5.5], [1.462, 4.389, 5.5], [1.462, 7.315, 5.5], [4.389, 1.463, 5.5], [4.389, 4.389, 5.5], [4.389, 7.315, 5.5], [7.315, 1.463, 5.5], [7.315, 4.389, 5.5], [7.315, 7.315, 5.5], [8.778, 8.778, 5.676], [8.778, 2.926, 5.676], [8.778, 5.852, 5.676], [2.926, 8.778, 5.676], [2.926, 2.926, 5.676], [2.926, 5.852, 5.676], [5.852, 8.778, 5.676], [5.852, 2.926, 5.676], [5.852, 5.852, 5.676], [0.0, 0.0, 7.616], [0.0, 2.926, 7.616], [0.0, 5.852, 7.616], [2.926, 0.0, 7.616], [2.926, 2.926, 7.616], [2.926, 5.852, 7.616], [5.852, 0.0, 7.616], [5.852, 2.926, 7.616], [5.852, 5.852, 7.616], [1.463, 1.463, 7.616], [1.463, 4.389, 7.616], [1.463, 7.316, 7.616], [4.389, 1.463, 7.616], [4.389, 4.389, 7.616], [4.389, 7.316, 7.616], [7.316, 1.463, 7.616], [7.316, 4.389, 7.616], [7.316, 7.316, 7.616], [1.464, 1.459, 9.69], [1.459, 4.382, 9.682], [1.461, 7.315, 9.648], [4.387, 1.457, 9.688], [4.394, 4.382, 9.676], [4.392, 7.316, 9.658], [7.311, 1.461, 9.679], [7.316, 4.389, 9.689], [7.313, 7.31, 9.672], [-0.024, 0.006, 9.645], [-0.013, 2.896, 9.662], [0.015, 5.876, 9.668], [2.919, -0.03, 9.665], [2.928, 2.95, 9.662], [2.935, 5.851, 9.629], [5.876, -0.003, 9.654], [5.857, 2.917, 9.662], [5.824, 5.862, 9.657], [8.784, 8.763, 11.965], [8.777, 2.938, 11.91], [8.787, 5.847, 11.774], [2.921, 8.768, 11.773], [2.925, 2.908, 11.877], [2.919, 5.85, 11.949], [5.833, 8.77, 11.934], [5.844, 2.928, 11.909], [5.86, 5.851, 11.875], [1.487, 1.43, 11.634], [1.438, 4.406, 11.628], [1.465, 7.313, 11.596], [4.367, 1.431, 11.618], [4.413, 4.385, 11.642], [4.378, 7.323, 11.615], [7.287, 1.461, 11.674], [7.324, 4.417, 11.616], [7.324, 7.301, 11.632], [11.554, 10.92, 13.996], [11.509, 15.247, 13.934], [7.128, 10.657, 14.205], [6.975, 15.019, 14.028], [9.242, 12.256, 13.996], [9.176, 16.739, 13.95], [13.851, 12.333, 14.021], [13.81, 16.872, 14.01], [11.536, 8.558, 15.527], [11.474, 13.036, 15.515], [7.135, 8.523, 15.591], [7.166, 12.93, 15.553], [9.399, 10.084, 15.536], [9.277, 14.557, 15.506], [13.635, 10.176, 15.543], [13.64, 14.538, 15.541], [9.301, 10.814, 17.944], [9.301, 15.203, 17.944], [13.69, 10.814, 17.944], [13.69, 15.203, 17.944], [11.495, 12.262, 17.944], [11.495, 16.651, 17.944], [7.106, 12.262, 17.944], [7.106, 16.651, 17.944], [9.301, 8.619, 19.369], [9.301, 13.008, 19.369], [13.69, 8.619, 19.369], [13.69, 13.008, 19.369], [11.495, 10.067, 19.369], [11.495, 14.457, 19.369], [7.106, 10.067, 19.369], [7.106, 14.457, 19.369], [11.495, 10.814, 21.726], [11.495, 15.203, 21.726], [7.106, 10.814, 21.726], [7.106, 15.203, 21.726], [9.301, 12.262, 21.726], [9.301, 16.651, 21.726], [13.69, 12.262, 21.726], [13.69, 16.651, 21.726], [11.495, 8.619, 23.151], [11.495, 13.008, 23.151], [7.106, 8.619, 23.151], [7.106, 13.008, 23.151], [9.301, 10.067, 23.151], [9.301, 14.457, 23.151], [13.69, 10.067, 23.151], [13.69, 14.457, 23.151]]}, "structure_relaxed_by_DFT": {"cell_angstrom": [[8.779, 0.0, 0.0], [0.0, 8.779, 0.0], [0.0, 0.0, 28.651]], "elements": ["C", "C", "C", "C", "C", "C", "C", "C", "C", "V", "V", "V", "V", "V", "V", "V", "V", "V", "C", "C", "C", "C", "C", "C", "C", "C", "C", "V", "V", "V", "V", "V", "V", "V", "V", "V", "C", "C", "C", "C", "C", "C", "C", "C", "C", "V", "V", "V", "V", "V", "V", "V", "V", "V", "C", "C", "C", "C", "C", "C", "C", "C", "C", "V", "V", "V", "V", "V", "V", "V", "V", "V", "Ga", "Ga", "Ga", "Ga", "Ga", "Ga", "Ga", "Ga", "Ga", "Ga", "Ga", "Ga", "Ga", "Ga", "Ga", "Ga", "Ga", "Ga", "Ga", "Ga", "Ga", "Ga", "Ga", "Ga", "Ga", "Ga", "Ga", "Ga", "Ga", "Ga", "Ga", "Ga", "Ga", "Ga", "Ga", "Ga", "Ga", "Ga", "Ga", "Ga", "Ga", "Ga", "Ga", "Ga", "Ga", "Ga", "Ga", "Ga"], "positions_angstrom": [[1.462, 1.463, 5.5], [1.462, 4.389, 5.5], [1.462, 7.315, 5.5], [4.389, 1.463, 5.5], [4.389, 4.389, 5.5], [4.389, 7.315, 5.5], [7.315, 1.463, 5.5], [7.315, 4.389, 5.5], [7.315, 7.315, 5.5], [8.778, 8.778, 5.676], [8.778, 2.926, 5.676], [8.778, 5.852, 5.676], [2.926, 8.778, 5.676], [2.926, 2.926, 5.676], [2.926, 5.852, 5.676], [5.852, 8.778, 5.676], [5.852, 2.926, 5.676], [5.852, 5.852, 5.676], [0.0, 0.0, 7.616], [0.0, 2.926, 7.616], [0.0, 5.852, 7.616], [2.926, 0.0, 7.616], [2.926, 2.926, 7.616], [2.926, 5.852, 7.616], [5.852, 0.0, 7.616], [5.852, 2.926, 7.616], [5.852, 5.852, 7.616], [1.463, 1.463, 7.616], [1.463, 4.389, 7.616], [1.463, 7.316, 7.616], [4.389, 1.463, 7.616], [4.389, 4.389, 7.616], [4.389, 7.316, 7.616], [7.316, 1.463, 7.616], [7.316, 4.389, 7.616], [7.316, 7.316, 7.616], [1.47, 1.46, 9.704], [1.454, 4.388, 9.7], [1.459, 7.319, 9.679], [4.382, 1.46, 9.708], [4.398, 4.385, 9.691], [4.392, 7.324, 9.682], [7.309, 1.463, 9.689], [7.318, 4.395, 9.711], [7.314, 7.308, 9.694], [-0.025, 0.007, 9.631], [-0.016, 2.891, 9.647], [0.022, 5.872, 9.638], [2.918, -0.033, 9.635], [2.929, 2.962, 9.652], [2.936, 5.853, 9.622], [5.879, 0.002, 9.637], [5.863, 2.911, 9.641], [5.822, 5.862, 9.638], [8.787, 8.77, 11.922], [8.778, 2.933, 11.852], [8.783, 5.846, 11.75], [2.924, 8.779, 11.748], [2.924, 2.924, 11.807], [2.921, 5.854, 11.92], [5.842, 8.777, 11.869], [5.848, 2.929, 11.853], [5.849, 5.848, 11.794], [1.477, 1.448, 11.625], [1.452, 4.398, 11.629], [1.463, 7.318, 11.614], [4.372, 1.445, 11.611], [4.409, 4.388, 11.643], [4.393, 7.332, 11.627], [7.294, 1.455, 11.677], [7.319, 4.421, 11.61], [7.315, 7.292, 11.631], [11.553, 10.91, 13.954], [11.523, 15.268, 13.944], [7.098, 10.672, 14.224], [7.08, 15.08, 14.087], [9.232, 12.225, 13.966], [9.205, 16.741, 13.972], [13.829, 12.336, 14.045], [13.788, 16.788, 14.076], [11.504, 8.587, 15.578], [11.489, 13.034, 15.53], [7.134, 8.541, 15.63], [7.181, 12.969, 15.569], [9.398, 10.091, 15.562], [9.338, 14.521, 15.557], [13.605, 10.143, 15.563], [13.665, 14.524, 15.578], [9.304, 10.817, 17.982], [9.304, 15.206, 17.982], [13.693, 10.817, 17.982], [13.693, 15.206, 17.982], [11.498, 12.265, 17.982], [11.498, 16.654, 17.982], [7.109, 12.265, 17.982], [7.109, 16.654, 17.982], [9.304, 8.622, 19.406], [9.304, 13.011, 19.406], [13.693, 8.622, 19.406], [13.693, 13.011, 19.406], [11.498, 10.07, 19.406], [11.498, 14.46, 19.406], [7.109, 10.07, 19.406], [7.109, 14.46, 19.406], [11.498, 10.817, 21.763], [11.498, 15.206, 21.763], [7.109, 10.817, 21.763], [7.109, 15.206, 21.763], [9.304, 12.265, 21.763], [9.304, 16.654, 21.763], [13.693, 12.265, 21.763], [13.693, 16.654, 21.763], [11.498, 8.622, 23.188], [11.498, 13.011, 23.188], [7.109, 8.622, 23.188], [7.109, 13.011, 23.188], [9.304, 10.07, 23.188], [9.304, 14.46, 23.188], [13.693, 10.07, 23.188], [13.693, 14.46, 23.188]]}, "notes_on_the_results": {"warnings": ["Ga(010) is a costly face of α-Ga (1.32 J/m², against 0.75 for (100) by the same method), so it overstates how strongly gallium can hold."]}, "run_times": ["search of a film's placings with PET-MAD (120 atoms): 70 s on 16 vCPUs (AMD EPYC).", "r²SCAN+rVV10 relaxation of a slab, 5 runs (48 to 120 atoms): 44 to 406 s each on 16 vCPUs (AMD EPYC)."]}